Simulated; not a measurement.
{"formula": "KIn3Cr2O8(OH)6", "space_group": "R-3m", "property": "large polarons", "method": {"name": "r²SCAN, by Fröhlich's model and Feynman's solution of it, from the band masses, the Born charges and the vibrations at Γ", "program": "dft", "known_error": "In our tests on six simple semiconductors and halides, the electrons' coupling lay within 20% of the value that follows from measurements in five (listed by Devreese, arXiv:cond-mat/0004497) and was half of it in CuCl (whose measured phonon we took from memory), and holes, edges of d or f bands and compounds of Pb, Bi or Po weren't tested."}, "notes": ["Spin–orbit coupling is left out. Where an edge is made of the levels of In, other than s levels, it can change that carrier's mass severalfold, and the other values change with the mass.", "Masses are in electron masses, at the polar phonons' energy from each band edge, and α is the Fröhlich coupling. The model leaves out short-range forces, which can trap a carrier whatever its α.", "Here k is in the reciprocal vectors of the cell that is given.", "The remaining notes are on the crystal's structure and ground state.", "In a chromate or an alkali metal's vanadate, the gap in r²SCAN can be too wide, as four were by 15 to 23% in our tests."], "values": {"electron_frohlich_coupling": 10.0, "electron_polaron_binding_meV": null, "electron_polaron_mass_m_e": null, "hole_frohlich_coupling": 4.15, "hole_polaron_binding_meV": 203, "hole_polaron_mass_m_e": 4.9, "mean_longitudinal_polar_phonon_meV": 44}, "structure": {"cell": {"a": 7.824, "c": 17.673}, "sites": [["K", "3a", 0, 0, 0], ["In", "9d", 0.5, 0, 0.5], ["Cr", "6c", 0, 0, 0.3169], ["O", "6c", 0, 0, 0.4087], ["O", "18h", 0.1139, 0.8861, 0.7157], ["O", "18h", 0.127, 0.873, 0.1327], ["H", "18h", 0.1385, 0.8615, 0.5519]], "relaxed_in": "r²SCAN", "starting_structure": "a calculated one from the Materials Cloud three-dimensional crystals database, as copied in the data set Massive Atomic Diversity"}, "ground_state": {"method": "r²SCAN", "program": "dft", "energy_above_hull_meV_per_atom": 0, "magnetic_order": "none"}, "notes_on_the_results": {"notes": ["ε∞ is 3.13 and ε₀ is 7.46, and 1/ε∞ − 1/ε₀, as a mean over directions, is 0.185. The longitudinal polar modes that screen most lie between 14 and 122 meV. One mean stands for them only roughly.", "Electrons, at a point near k = (0.04, 0.15, 0.11): the conductivity mass is 6.4, and α uses ⟨√m⟩² = 7.7, over 2 bands. Summed over the polar modes, α is 10.00, and with a mean phonon of 43 meV the length √(ħ/2mω) is 3.4 Å. The polaron is bound by 585 meV, and its mass is 850. With the band's anisotropy, the coupling adds to the polaron's mass, to first order, as α = 11.43 would in a round band. The bands' mixing, which is left out, would make the polaron heavier. By direction and band, the masses run from about 2.7 to 20 or more, so one mass stands for them only roughly. The polaron's binding and mass count as no value, since so strongly coupled a carrier may well trap itself and hop, which a large polaron's model doesn't describe.", "Holes, at Γ: the conductivity mass is 1.2, and α uses ⟨√m⟩² = 1.5. Summed over the polar modes, α is 4.15, and with a mean phonon of 46 meV the length √(ħ/2mω) is 7.5 Å. The polaron is bound by 203 meV, and its mass is 4.9. With the band's anisotropy, the coupling adds to the polaron's mass, to first order, as α = 5.46 would in a round band. By direction and band, the masses run from about 0.79 to 15 or more, so one mass stands for them only roughly. The band is no ellipsoid, and by a rough estimate its warping could change the polaron's mass by a tenth to a fifth.", "Each band within 0.12 eV of an edge is calculated out to 0.4 Å⁻¹ from it, and interpolated smoothly between the calculated directions. The conductivity mass is from the carriers' mean squared speed in those bands, by Boltzmann's weights. Their kT is set to two fifths of the phonons' energy, so that a parabolic band's current would be carried at that energy.", "For the coupling and the range of masses, a band is taken as a parabola in each direction, which understates α and the polaron's mass where it flattens further out. Where it doesn't reach the phonons' energy, the parabola is fitted where it comes nearest to that, and is rough. In the coupling, a split-off band counts by its Boltzmann factor at 300 K, or is left out if it's over 0.04 eV away and flat in some direction. A polaron's mass is the conductivity mass times the factor that Feynman's whole solution gives for the ellipsoid that best fits its band."]}, "run_times": {"this_property": ["r²SCAN DFPT Γ-point phonons, permittivity and Born charges with their ground state (26 atoms, 4×4×4 k-mesh, further k-points of its own for the field's response): 46 s on 16 vCPUs (AMD EPYC).", "r²SCAN single point with band energies, 2 runs (26 atoms, 3×3×3 k-mesh): 6 s (bands at 56 k-points) and 26 s (bands at 393 k-points) on 16 vCPUs (AMD EPYC).", "r²SCAN single point with band energies (26 atoms, 3×3×3 k-mesh, bands at 1 k-point): 7 s on 4 vCPUs (AMD EPYC).", "r²SCAN single point with band energies (26 atoms, 3×3×3 k-mesh, bands at 169 k-points): 41 s on 4 vCPUs (Intel Xeon).", "Together these used 24 vCPU-minutes."]}}